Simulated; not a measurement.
{"formula": "Nb3CS3", "space_group": "P2_1/m", "property": "electric field gradients and quadrupole couplings", "method": {"name": "r²SCAN", "program": "dft", "known_error": "In our tests on 74 crystals, 83 quadrupole couplings of various elements lay typically 10% from the measured ones, and within 25% four times in five, though small ones can be far off."}, "notes": ["The gradients are for atoms at rest. Vzz is the tensor's principal value of largest size. A coupling is the size of eQVzz/h, for the isotope's tabulated quadrupole moment Q (Stone, IAEA, INDC(NDS)-0833, 2021). A site's number counts its element's sites in the structure's order."], "caution": "Some of these results are doubtful; see the notes after them.", "structure": {"cell": {"a": 7.027, "b": 3.348, "c": 9.741, "beta": 90.43}, "sites": [["Nb", "2e", 0.0882, 0.25, 0.3863], ["Nb", "2e", 0.1338, 0.25, 0.8392], ["Nb", "2e", 0.6807, 0.25, 0.3674], ["C", "2e", 0.1161, 0.25, 0.6114], ["S", "2e", 0.1237, 0.25, 0.1242], ["S", "2e", 0.6177, 0.25, 0.1216], ["S", "2e", 0.6187, 0.25, 0.6238]], "relaxed_in": "r²SCAN", "starting_structure": "a calculated one from the Alexandria database"}, "values": {"sites": {"Nb1": {"Vzz_1e21_V_per_m2": -1.63, "asymmetry": 0.69, "Vzz_axis": "along c (towards a neighbouring C)", "isotope": "93Nb", "quadrupole_coupling_size_MHz": 12.6, "highest_NQR_line_MHz": 2.02}, "Nb2": {"Vzz_1e21_V_per_m2": 4.6, "asymmetry": 0.61, "Vzz_axis": "along c (towards a neighbouring C)", "isotope": "93Nb", "quadrupole_coupling_size_MHz": 35.6, "highest_NQR_line_MHz": 5.76}, "Nb3": {"Vzz_1e21_V_per_m2": -6.29, "asymmetry": 0.04, "Vzz_axis": "along c (towards a neighbouring S)", "isotope": "93Nb", "quadrupole_coupling_size_MHz": 48.7, "highest_NQR_line_MHz": 8.11}, "C": {"Vzz_1e21_V_per_m2": 0.41, "asymmetry": 0.6}, "S1": {"Vzz_1e21_V_per_m2": 2.76, "asymmetry": 0.21, "isotope": "33S", "quadrupole_coupling_size_MHz": 4.63, "highest_NQR_line_MHz": 2.33}, "S2": {"Vzz_1e21_V_per_m2": -2.23, "asymmetry": 0.53, "isotope": "33S", "quadrupole_coupling_size_MHz": 3.74, "highest_NQR_line_MHz": 1.95}, "S3": {"Vzz_1e21_V_per_m2": 4.15, "asymmetry": 0.95, "isotope": "33S", "quadrupole_coupling_size_MHz": 6.96, "highest_NQR_line_MHz": 3.97}}}, "ground_state": {"method": "r²SCAN", "program": "dft", "energy_above_hull_meV_per_atom": 49, "magnetic_order": "none"}, "notes_on_the_results": {"notes": ["By Löwdin's projections, Nb1's d orbitals hold 3.99 electrons, and dxy + dx²−y² − (dxz + dyz)/2 − dz² is +0.04, with z along the axis of Vzz; Nb2's d orbitals hold 4.05 electrons, and dxy + dx²−y² − (dxz + dyz)/2 − dz² is −0.11, with z along the axis of Vzz; Nb3's d orbitals hold 4.06 electrons, and dxy + dx²−y² − (dxz + dyz)/2 − dz² is −0.10, with z along the axis of Vzz. These counts move charge from anions to cations, so they compare only between sites with like neighbours, and to about 0.03 electron. A positive imbalance makes Vzz more positive, but uneven p orbitals, which aren't counted, often outweigh it.", "At C, S1, S2 and S3, a coarser mesh of k-points may change the gradient by up to a quarter, or by 0.04 × 10²¹ V/m² where it is small.", "Where the asymmetry is near 1, Vzz's sign and axis say little."]}, "run_times": {"this_property": ["r²SCAN single point with electric field gradients, 2 runs (14 atoms): 7 s (400 k-points) and 17 s (800 k-points) on 16 vCPUs (AMD EPYC).", "r²SCAN single point (14 atoms, 400 k-points): 14 s on 16 vCPUs (AMD EPYC).", "Together these used 10 vCPU-minutes."]}}